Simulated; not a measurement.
{"formula": "YAuSnTe3", "space_group": "P2_1/m", "property": "band gap", "method": {"name": "HSE06, without phonons or spin–orbit coupling, but for the values that name the coupling", "program": "dft", "known_error": "In our tests on 27 semiconductors to which it gave under 1 eV, HSE06 missed the measured gap by 0.2 eV on average."}, "notes": ["HSE06's band edges were sought on its k-mesh, at points where the ground state's bands lie at or near their edges, and where its own levels pointed to a narrower gap. So a place that symmetry doesn't fix is usually taken from those bands, and is only rough.", "The change that spin–orbit coupling makes to the gap is from HSE06 made self-consistent with it.", "In our tests on 16 gaps under 4 eV, HSE06 with the coupling was 0.2 eV narrower than measured on average, and it can be 1 eV narrower in an ionic crystal.", "Coordinates of k are in the reciprocal axes of the conventional cell."], "structure": {"cell": {"a": 8.515, "b": 4.255, "c": 10.129, "beta": 104.88}, "sites": [["Y", "2e", 0.1879, 0.25, 0.1777], ["Au", "2e", 0.5863, 0.25, 0.592], ["Sn", "2e", 0.7187, 0.25, 0.2726], ["Te", "2e", 0.0806, 0.25, 0.8577], ["Te", "2e", 0.2238, 0.25, 0.4838], ["Te", "2e", 0.567, 0.25, 0.8578]], "relaxed_in": "r²SCAN+rVV10", "starting_structure": "a calculated one from the Alexandria database"}, "values": {"band_gap_eV": 0.98, "gap_type": "indirect", "valence_top_at": "near k = (0.22, 0.1, −0.29)", "conduction_bottom_at": "near k = (0.25, 0.4, 0.33)", "least_direct_gap_eV": 1.36, "least_direct_gap_at": "near k = (0.05, 0, 0.31)", "band_gap_with_spin_orbit_eV": 0.92, "least_direct_gap_with_spin_orbit_eV": 1.26}, "ground_state": {"method": "r²SCAN+rVV10", "program": "dft", "energy_above_hull_meV_per_atom": 74, "band_gap_eV": 0.7, "band_gap_with_spin_orbit_eV": 0.65, "magnetic_order": "none"}, "run_times": {"this_property": ["HSE06 single point with band energies, 2 runs (12 atoms): 14 s (12 k-points, bands at 3 k-points) and 38 s (48 k-points, bands at 8 k-points) on 16 vCPUs (AMD EPYC).", "HSE06+SOC single point with band energies (12 atoms, 12 k-points, bands at 3 k-points): 1.8 min on 32 vCPUs (Intel Xeon).", "Together these used 71 vCPU-minutes."]}}